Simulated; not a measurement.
{"step": "Ir(Me-amd)(CO)2* → Ir(CO)2* + Me-amd*", "covered_by": "C2H5*, 8 in the cell, or 5.0 a nm²", "abbreviations": {"Me-amd": "N,N'-dimethylacetamidinate, C4H9N2"}, "face": "Ir(111)", "about": "Part of a network of reactions for the thermal atomic layer deposition of Ir on itself. The slab was cut from the crystal at rev-vdW-DF2's lattice (a = 3.859 Å), and is 11.1 Å thick, with its lowest 67% of atoms held. In rev-vdW-DF2's tests of this slab with Cl, CO and an adatom, a finer k-mesh than the energies' moved an energy of adsorption by up to 0.02 eV (1.0%), a wider cell (where the site was the same) by 0.05 eV (2.3%), and more held layers by 0.06 eV (2.9%), where the percentages are of those energies' mean size.", "method": "Plane-wave PAW DFT in our DFT code. rev-vdW-DF2 made the structures and vibrations, from starts that learned potentials proposed, and r²SCAN+rVV10, optB88-vdW and RPBE are single points on those structures. optB88-vdW is close kin to rev-vdW-DF2, so their agreement shows little. RPBE has no dispersion, so it binds large fragments too weakly, to the slab and to each other. A star marks what is adsorbed. Energies are electronic, with no zero-point energy unless they say so. PET-MAD ran with D3 dispersion. The slab is Ir150, with its lowest 100 atoms held, in a cell of 1.61 nm² by 30 Å, with a dipole correction. Its k-mesh is 2×2 shifted for structures and 3×3 shifted for energies, which are extrapolated from a Gaussian smearing of 0.2 eV. Each energy had a search for lower electronic states. rev-vdW-DF2's also tested for a magnet, and the other methods have spin only where it found one. In a bond or a structure the slab's atoms are marked (s) and the layer's (l), and z is from the slab's highest atom under the layer alone. Atoms count as bonded within 1.22 times the sum of their covalent radii plus 0.1 Å, and hollows of different stacking aren't told apart. Wavenumbers are with the slab held still, so by the reduced mass the stretch of a bond to one of its atoms is too low, by up to about half where that atom is much the lighter. The layer is held still too, so the stretch of a heavy atom's bond to one of its light atoms can be several times too low. The layer's copies are spectators, and whatever the equation names is added to them. Every structure has that same count, which stay whole on the slab but are arranged anew, and its energy is taken against the layer alone, as its own search arranged it, which needn't be the lowest way. What is added can squeeze the spectators into the rest of a small cell, which can cost more than on a wide face at this coverage. Only a metal atom that is added, bare or in a complex, may bond to spectators, and not if one of its ligands is their like. Any other bond to one counts as another species, and so as another step. Whether such a layer would form, or last at a process's temperature, isn't tested here. Each reactant and product is at its lowest found, in a cell of its own with the whole layer. But Ir(Me-amd)(CO)2* was sought by landing the free molecule, so a lower form may lie behind a barrier. A path may pass through such a form, and the values still count from the given one.", "the_layer_alone_in_rev-vdW-DF2": {"copies_by_their_bonds": {"C to 1 Ir": 8}}, "search": "The learned potential PET-MAD began 32 scans, tried tops in 80 further arrangements of the spectators, and refined the lowest. Another search began from a low pose of Ir(Me-amd)(CO)2* that DFT had relaxed. DFT tried only the lowest few paths, and a lower one may exist. Moves between sites, of the spectators too, are taken to be faster than the step.", "known_errors": ["Against 15 barriers of small molecules on Ru, Rh, Ir and NiAl, derived from measurements (three are those of functionals that match molecular beams, one of them RPBE), the mean absolute error was 0.41 eV (46% of the mean size) in rev-vdW-DF2, 0.50 (55%) in r²SCAN+rVV10, 0.35 (39%) in optB88-vdW and 0.16 (18%) in RPBE. On average rev-vdW-DF2 put the 7 from the gas 0.56 eV (77%) too low, the 5 splittings on the surface 0.29 eV (31%) too low and the 3 recombinations 0.28 eV (22%) too high. In rev-vdW-DF2, 29 differences between them of over 0.2 eV (0.87 on average) were 58% off, and 86% had the right sign. So rev-vdW-DF2 missed our pass mark (0.2 eV and 25%, with differences under 50% off and 85% right in sign). RPBE met it. Trends between faces are barely tested. No measured case had a halogen, a precursor or a large ligand, or was on Mo or a silicide.", "In all 26 whole reactions that were checked against tabulated enthalpies (of metal halides, carbonyls and RuO₄), all four methods put the way from the gaseous precursor to the film too far uphill, by a mean 1.6 to 1.9 eV a molecule (47% to 57% of the mean size). Their spread doesn't show this error, and how it's shared among the steps is unknown.", "That check is of clean faces. Among spectators only two values were checked, water's binding among O on Ru and CO's barrier to burning among O on Rh (with 0.44 of a layer, against the measured 0.5), and the mean absolute error was 0.18 eV (20% of the mean size) in rev-vdW-DF2, 0.33 (37%) in r²SCAN+rVV10, 0.18 (21%) in optB88-vdW and 0.27 (30%) in RPBE. These are too few for a pass.", "A lower arrangement may exist. A fragment that is no step's reactant has seldom had such a start.", "Of 161 random states and tops on covered faces, a search twice as long from another seed found one lower by over 0.1 eV for 29 (18%), by 1.12 eV at most, and only a higher one for 25. It found one for 1 of the 2 that had none.", "In 14 random cases with no spin in the narrower cells, VASP's r²SCAN+rVV10 gave the saddles' heights over their two ends within 0.008 eV of this program's on average (1.0% of their mean size), and 0.04 eV at worst."], "outcome": "The top is a saddle that was converged on DFT's forces, with a negative curvature along its mode. DFT relaxations from its two sides gave the structures before and after it. Those could stop at 0.05 eV/Å, so either may be a shelf and no true minimum. The saddle's mode hardly changes the reacting Ir–N distance, so it's mainly another motion, such as a turn, a slide or an approach to the slab.", "top_above_the_reactants_eV": {"covered": {"rev-vdW-DF2": 1.42, "r²SCAN+rVV10": 1.36, "optB88-vdW": 1.49, "RPBE": 2.29, "range": "0.93 eV, 57% of their mean size (0.13 eV without RPBE)"}, "clean": {"rev-vdW-DF2": 0.31, "r²SCAN+rVV10": 0.24, "optB88-vdW": 0.33, "RPBE": 0.81}}, "top_above_the_free_molecule_eV": {"covered": {"rev-vdW-DF2": 0.11, "r²SCAN+rVV10": -0.6, "optB88-vdW": 0.19, "RPBE": 4.26, "range": "4.86 eV, 377% of their mean size (0.79 eV without RPBE)", "signs": "differ"}, "clean": {"rev-vdW-DF2": -3.08, "r²SCAN+rVV10": -3.71, "optB88-vdW": -3.03, "RPBE": -0.65}}, "rise_of_the_top_from_the_clean_face_eV": {"rev-vdW-DF2": 3.19, "r²SCAN+rVV10": 3.11, "optB88-vdW": 3.22, "RPBE": 4.91, "range": "1.80 eV, 50% of their mean size (0.11 eV without RPBE)", "signs": "agree"}, "entrance": "PET-MAD pressed the molecule through the layer onto the slab and lifted it off in several ways, and DFT relaxed only the highest point of the lowest one or two, with the height of its centre held and springs that keep its bonds from stretching far, which can raise it. A point whose layer then moved by over 0.8 Å is passed over, so the easiest way in may be lower. It lay 5.6 Å from the slab, and at 0.80 eV against the free molecule in rev-vdW-DF2. It was still 1.3 Å above the layer there, so that energy probably comes from bending the molecule or rearranging the layer, which weren't told apart. It may be a real cost of getting ready to bind, or may be the search's. The layer moved by up to 0.8 Å in that relaxation, so a point further in may lie higher.", "rates": {"about": "By transition-state theory, at kT/h over the highest in free energy of the top and the two sides, with no tunnelling, diffusion or count of equivalent paths. Where two fragments meet, a constant is per site, and is to be multiplied by both coverages. The adsorbate's atoms vibrate harmonically on a rigid slab, with imaginary modes and those under 50 cm⁻¹ raised to that, which understates the entropy of what is loosely bound. They leave out the layer's own vibrations and the entropy of its arrangements. The products apart have no energy here, so no rise to them is counted.", "°C": [200, 300, 400], "forward": {"rev-vdW-DF2_zero_point_change_to_the_top_eV": 0.02, "rev-vdW-DF2_prefactor_over_the_top_at_300_°C_per_s": "2.7e+11", "log10_rate_constant_per_s": {"rev-vdW-DF2": [-3.9, -1.2, 0.6], "r²SCAN+rVV10": [-3.3, -0.7, 1.1], "optB88-vdW": [-4.6, -1.8, 0.1], "RPBE": [-13.1, -8.9, -5.9], "range": [9.8, 8.2, 7.0], "range_without_RPBE": [1.3, 1.1, 1.0]}}, "from_the_gas": {"about": "Of an ideal gas that is trapped at every collision, and then either leaves or takes this step, on 15 sites a nm². It assumes a free way to where the path begins, which may be a ready hole in the layer, so the real chance may be orders of magnitude lower.", "collisions_per_site_and_s_at_10_Pa": [4400.0, 4000.0, 3700.0], "log10_chance_per_collision_if_the_way_in_is_free": {"rev-vdW-DF2": [-12.1, -11.7, -11.4], "r²SCAN+rVV10": [-4.5, -5.4, -6.1], "optB88-vdW": [-12.9, -12.4, -12.0], "RPBE": [-56.2, -48.2, -42.5], "range": [51.7, 42.8, 36.4], "range_without_RPBE": [8.4, 7.0, 5.9]}}}, "in_rev-vdW-DF2": {"apart": {"Ir(Me-amd)(CO)2*": "Ir to 3 Ir; C to 1 Ir (×2)"}, "along_the_path": {"before": {"eV_against_the_top_on_the_structures_mesh": -0.01, "parting_Ir1–N12_Å": 2.08, "bonded": "Ir to 3 Ir; N to 1 Ir (×2); C to 1 Ir"}, "top": {"eV_against_the_top_on_the_structures_mesh": 0.0, "parting_Ir1–N12_Å": 2.11, "bonded": "Ir to 3 Ir; N to 1 Ir (×2); C to 1 Ir"}, "after": {"eV_against_the_top_on_the_structures_mesh": -0.25, "parting_Ir1–N12_Å": 3.07, "bonded": "Ir to 3 Ir; N to 1 Ir (×2); C to 1 Ir; Ir to a spectator's H"}}, "at_the_top": {"bonds_to_the_slab_Å": {"Ir1–Ir(s)": [2.61, 2.68, 2.93], "N6–Ir(s)": [2.08], "N12–Ir(s)": [2.15], "C17–Ir(s)": [2.01]}, "own_bonds_Å": {"C2–N6": 1.46, "N6–C7": 1.31, "C7–C8": 1.51, "Ir1–N12": 2.11, "C7–N12": 1.41, "N12–C13": 1.49, "Ir1–C17": 1.98, "C17–O18": 1.19, "Ir1–C19": 1.85, "C19–O20": 1.17}, "bader_charge_e": -0.31, "bader_charges_e": {"Ir1": 0.44, "C2": 0.32, "N6": -1.06, "C7": 0.92, "C8": 0.02, "N12": -0.94, "C13": 0.28, "C17": 0.78, "O18": -1.12, "C19": 0.86, "O20": -1.12}, "work_function_eV": {"the_layer_alone": 4.59, "with_it": 4.3}, "wavenumbers_cm-1": "33 67 75 85 92 122 132 157 174 188 234 239 247 264 279 287 321 386 401 407 433 446 465 477 512 520 526 544 619 790 954 995 1004 1071 1079 1093 1113 1131 1257 1354 1374 1388 1405 1413 1422 1434 1443 1458 1509 1727 1923 2914 2952 2954 2983 3006 3026 3027 3065 3078", "to_the_nearest_spectators_Å": ["H16–H(l) 1.96", "H4–H(l) 2.05", "C13–H(l) 2.25"], "structure_Å": "Ir1 0.00 0.00 2.07; C2 -3.65 -2.18 2.78; H3 -2.87 -2.81 3.23; H4 -4.22 -2.79 2.07; H5 -4.33 -1.84 3.58; N6 -3.07 -1.06 2.04; C7 -2.53 -0.12 2.78; C8 -2.62 -0.16 4.28; H9 -2.39 -1.17 4.66; H10 -3.64 0.09 4.62; H11 -1.92 0.53 4.75; N12 -1.87 0.97 2.19; C13 -1.83 2.21 3.01; H14 -0.88 2.29 3.56; H15 -2.66 2.27 3.72; H16 -1.91 3.05 2.31; C17 1.38 1.42 1.94; O18 2.00 2.01 2.78; C19 0.38 -0.68 3.75; O20 0.66 -1.12 4.80; Ir(s) -0.37 -1.23 -0.21; Ir(s) -1.76 1.19 0.05; Ir(s) 1.08 1.27 -0.04; Ir(s) -3.12 -1.17 -0.04; H(l) -2.35 4.96 2.33; H(l) -5.28 -4.40 2.78; H(l) -3.96 1.80 2.43"}}, "notes": ["In RPBE the reactant lies above the free molecule at this structure, so barriers and rates from that state mean little there."], "doubts": ["Some of these results are doubtful; see the notes after them."], "notes_on_the_results": {"doubts": ["On a rigid slab the saddle has no imaginary mode, so its lowest one is left out of the rates."]}, "run_times": ["a search for a fragment's layers with the learned potential PET-MAD (262 atoms): 10,130 s on 16 vCPUs (Intel Xeon).", "anneals by molecular dynamics, and relaxations with a learned potential, and not DFT (206 atoms): 60 s on one shared H100.", "relaxations with a learned potential, and not DFT (206 atoms): 1 s on one shared H100.", "rev-vdW-DF2 relaxation of a slab in our DFT code, 4 runs (206 atoms): 205 to 433 s each on 16 vCPUs (AMD EPYC, Intel Xeon).", "rev-vdW-DF2 single point on a slab in our DFT code, with a search for lower electronic states, 3 runs (206 to 226 atoms): 901 to 1,492 s each on 32 vCPUs (AMD EPYC, Intel Xeon).", "a search for a fragment's poses with the learned potential PET-MAD (170 atoms): 3,272 s on 16 vCPUs (AMD EPYC).", "a search for a step's saddles with the learned potential PET-MAD, 4 runs (170 to 226 atoms): 4,184 to 10,530 s each on 16 vCPUs (AMD EPYC, Intel Xeon).", "a search for a fragment's poses among spectators with the learned potential PET-MAD (226 atoms): 4,697 s on 16 vCPUs (Intel Xeon).", "rev-vdW-DF2 search for a saddle and its ends in our DFT code, with the learned potential PET-MAD choosing the steps, 3 runs (226 atoms): 1,292 to 2,426 s each on 32 vCPUs (AMD EPYC, Intel Xeon).", "r²SCAN+rVV10 single point on a slab in our DFT code, with a search for lower electronic states, 2 runs (206 to 226 atoms): 361 to 2,441 s each on 32 vCPUs (AMD EPYC, Intel Xeon).", "optB88-vdW single point on a slab in our DFT code, with a search for lower electronic states, 2 runs (206 to 226 atoms): 151 to 168 s each on 32 vCPUs (AMD EPYC).", "RPBE single point on a slab in our DFT code, with a search for lower electronic states, 2 runs (206 to 226 atoms): 102 to 212 s each on 32 vCPUs (AMD EPYC, Intel Xeon).", "rev-vdW-DF2 single point on a slab in our DFT code, with a search for lower electronic states (206 atoms): 131 s on 16 vCPUs (AMD EPYC).", "rev-vdW-DF2 force constants of an adsorbate by finite differences in our DFT code, 4 runs (226 atoms): 1,404 to 3,853 s each on 16 vCPUs (AMD EPYC, Intel Xeon)."]}